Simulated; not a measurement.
{"material": "amorphous C₇₄H₂₆ at 1.792 g/cm³", "family": "covalent amorphous films", "design": {"base": "C", "second": "H", "second_percent": 26, "third": null, "third_percent": 0, "fourth": null, "fourth_percent": 0, "packing": 62}, "nominal_atomic_percent": {"C": 74.0, "H": 26.0}, "method": "One cell of this glass, which learned potentials quenched from the melt and DFT then relaxed. One cell's values scatter about the glass's. Springs hindered gas molecules from forming while it was hot, and where there is Si they also hinder any O from bonding to C or H. The density is an input. So fast a quench leaves far more dangling bonds than a real film has, and the composition may really crystallise or unmix. VASP then calculated the cells in r²SCAN+rVV10 at one k-point, without spin. A cell counts as relaxed if no force is over 0.15 eV/Å. A learned potential proposes how the ions follow a strain or a field, and directions in which it slides are pinned. That can leave one cell's modulus a fifth too high. The moduli are Voigt's averages, an upper bound. Neighbours are counted within 0.4 Å of the sum of their covalent radii but not across four-membered rings, and their means are over the atoms other than hydrogen. The mean bond length averages each kind of bond's median, and leaves out bonds to hydrogen. The formation energy is from the elements' crystals and molecules, whose runs had their own cutoff and k-meshes, with no correction. The electrons' responses are plain r²SCAN's. The spectrum is of independent electrons on a finer mesh, with the empty bands raised by HSE06's shift. The index is at 633 nm, from ε∞ in a finite field, with that spectrum's dispersion. A defect's absorption can pull a cell's index below √ε∞.", "check_against_measurements": {"summary": "Against measurements on deposited films, at their measured densities, this method's mean error, and its root-mean-square error in a change, were: Young's modulus 15% high and 31% (9 cases, and 4 with no value); index 31% high and 76% (10 cases, and 7 with no value); dielectric constant κ 4% low and 23% (13 cases, and 1 with no value). Over amorphous materials of all sorts, they were 1% high and 2% for 50 bond lengths, and 1% high and 13% for 53 coordination numbers. The index did no better than predicting no change. No formation energy or thermal conductivity was compared.", "properties": {"Young's modulus": {"bar": "missed, with an error in a change of 31%, against a bar of 22% and 143% for predicting no change", "least_change_taken_as_resolved": "37%"}, "dielectric constant κ": {"bar": "missed, with an error in a change of 23%, against a bar of 15% and 40% for predicting no change", "least_change_taken_as_resolved": "27%"}, "mean bond length": {"bar": "missed, with an error in a change of 2.7% among films, against a bar of 2% and 22% for predicting no change", "least_change_taken_as_resolved": "4%"}, "mean coordination number": {"bar": "missed, with an error in a change of 13% (15% among films), against a bar of 10% and 69% for predicting no change", "least_change_taken_as_resolved": "17%"}}, "failed": {"refractive index": "an error in a change of 76%, against a bar of 3.5% and 18% for predicting no change"}}, "atoms_in_the_cell": {"C": 91, "H": 32}, "density_g_per_cm3": 1.792, "youngs_modulus_gpa": 135.183, "mean_coordination": 3.231, "mean_bond_length_angstrom": 1.455, "formation_energy_ev_per_atom": 0.323, "pressure_gpa": -1.735, "bulk_modulus_gpa": 86.296, "shear_modulus_gpa": 54.557, "failures": [], "structure_from_the_learned_potential": {"cubic_cell_side_angstrom": 10.14, "positions_angstrom": {"C": [[7.096, 9.976, 9.327], [4.18, 1.043, 3.603], [9.534, 9.413, 6.843], [0.226, 9.832, 2.078], [0.153, 9.023, 9.689], [7.469, 6.341, 6.027], [3.076, 5.904, 4.979], [5.565, 7.476, 3.375], [6.207, 5.894, 2.67], [9.093, 7.292, 8.087], [4.444, 9.13, 7.902], [0.388, 4.028, 1.674], [6.64, 1.349, 3.107], [2.249, 8.137, 8.667], [0.27, 4.086, 4.174], [8.495, 4.715, 2.871], [0.658, 3.61, 0.12], [6.721, 0.565, 1.905], [3.14, 0.9, 4.636], [7.432, 8.097, 4.586], [5.853, 3.451, 0.86], [6.64, 3.842, 3.97], [9.319, 4.839, 1.693], [3.561, 0.974, 2.292], [2.755, 9.739, 5.087], [9.659, 6.836, 0.306], [9.055, 1.257, 3.371], [3.641, 0.257, 9.944], [3.602, 8.47, 5.081], [4.225, 3.937, 4.475], [8.977, 8.055, 6.827], [6.005, 8.114, 4.579], [3.215, 3.451, 9.879], [7.416, 10.019, 7.954], [3.43, 8.179, 7.923], [5.188, 4.872, 7.087], [6.638, 9.784, 6.863], [6.685, 7.289, 2.414], [3.031, 3.435, 5.276], [9.662, 7.711, 9.302], [4.25, 3.856, 9.135], [0.325, 8.829, 1.067], [8.883, 0.18, 7.83], [9.209, 0.437, 2.237], [0.47, 9.944, 6.179], [5.616, 0.249, 1.051], [1.896, 2.988, 9.383], [6.665, 4.733, 9.12], [4.119, 5.346, 4.242], [4.201, 0.53, 1.127], [4.859, 2.416, 7.322], [5.019, 8.552, 5.512], [2.868, 3.817, 6.836], [4.248, 3.81, 7.596], [5.405, 1.796, 3.703], [7.034, 4.878, 3.133], [4.804, 6.17, 3.146], [2.254, 0.33, 9.51], [1.381, 7.793, 5.297], [8.047, 0.329, 1.362], [0.908, 3.55, 2.932], [8.975, 4.025, 3.968], [8.415, 6.064, 8.21], [2.782, 7.324, 5.037], [1.607, 9.197, 9.257], [2.292, 4.726, 5.6], [9.449, 0.145, 9.341], [7.857, 3.148, 4.496], [1.525, 1.485, 9.44], [9.744, 2.571, 10.028], [5.371, 3.172, 4.111], [5.35, 9.168, 6.77], [8.951, 5.648, 0.482], [1.859, 2.502, 3.2], [6.456, 4.97, 7.812], [2.303, 2.19, 4.66], [0.814, 4.603, 5.313], [5.843, 9.965, 9.867], [4.627, 9.872, 9.134], [1.671, 3.442, 7.818], [8.189, 0.075, 0.012], [7.86, 1.839, 3.674], [7.925, 7.735, 3.226], [5.598, 4.051, 9.828], [7.531, 5.699, 7.228], [2.335, 1.695, 2.203], [0.233, 7.514, 1.368], [8.172, 5.183, 9.411], [0.095, 1.404, 9.563], [8.113, 7.565, 5.817], [1.462, 9.268, 5.477]], "H": [[5.11, 2.911, 1.418], [7.122, 9.965, 5.909], [0.448, 4.558, 9.769], [7.829, 2.989, 5.58], [5.731, 2.248, 7.953], [4.71, 5.856, 7.124], [4.13, 1.641, 7.546], [1.101, 4.371, 7.895], [0.097, 4.977, 6.039], [9.03, 1.216, 7.5], [8.661, 4.233, 9.128], [8.446, 8.549, 2.732], [8.724, 2.681, 0.224], [9.931, 1.492, 3.954], [0.986, 2.724, 7.365], [6.754, 5.992, 5.308], [0.656, 0.849, 6.398], [0.878, 9.773, 2.941], [0.659, 7.503, 4.523], [8.655, 6.933, 3.322], [1.679, 7.218, 8.59], [0.99, 7.318, 6.205], [6.61, 7.682, 1.401], [4.087, 6.253, 2.32], [6.852, 3.471, 1.261], [1.874, 1.78, 1.24], [3.553, 7.348, 7.247], [1.402, 2.05, 5.257], [5.161, 2.304, 6.285], [3.331, 3.445, 0.815], [0.349, 7.107, 2.358], [5.412, 4.698, 6.046]]}}, "structure_relaxed_by_dft": {"cubic_cell_side_angstrom": 10.14, "positions_angstrom": {"C": [[7.114, 9.937, 9.341], [4.202, 1.056, 3.621], [9.553, 9.375, 6.833], [0.255, 9.84, 2.081], [0.173, 9.032, 9.7], [7.461, 6.341, 6.039], [3.074, 5.898, 4.949], [5.606, 7.376, 3.358], [6.234, 5.897, 2.73], [9.104, 7.292, 8.1], [4.455, 9.135, 7.876], [0.414, 4.088, 1.668], [6.65, 1.334, 3.124], [2.236, 8.166, 8.608], [0.267, 4.102, 4.177], [8.474, 4.635, 2.855], [0.629, 3.639, 0.118], [6.73, 0.552, 1.917], [3.126, 0.909, 4.639], [7.455, 8.063, 4.549], [5.829, 3.444, 0.872], [6.659, 3.817, 4.051], [9.303, 4.856, 1.71], [3.589, 0.991, 2.296], [2.761, 9.746, 5.067], [9.714, 6.833, 0.306], [9.074, 1.248, 3.391], [3.64, 0.244, 9.956], [3.61, 8.471, 5.049], [4.229, 3.914, 4.497], [9.019, 8.022, 6.817], [6.034, 8.081, 4.552], [3.172, 3.521, 9.909], [7.447, 9.974, 7.971], [3.421, 8.218, 7.85], [5.149, 4.899, 7.104], [6.688, 9.727, 6.861], [6.71, 7.262, 2.351], [3.007, 3.429, 5.292], [9.685, 7.716, 9.306], [4.218, 3.898, 9.165], [0.362, 8.835, 1.073], [8.917, 0.142, 7.859], [9.23, 0.439, 2.244], [0.434, 9.942, 6.091], [5.627, 0.223, 1.065], [1.87, 3.024, 9.399], [6.586, 4.841, 9.186], [4.116, 5.33, 4.229], [4.214, 0.521, 1.137], [4.84, 2.429, 7.371], [5.041, 8.564, 5.475], [2.851, 3.824, 6.856], [4.225, 3.825, 7.627], [5.427, 1.761, 3.766], [7.05, 4.855, 3.197], [4.789, 6.135, 3.106], [2.255, 0.357, 9.493], [1.378, 7.789, 5.212], [8.06, 0.326, 1.379], [0.947, 3.619, 2.918], [8.981, 3.954, 3.964], [8.384, 6.086, 8.251], [2.784, 7.327, 4.968], [1.608, 9.212, 9.225], [2.281, 4.721, 5.607], [9.462, 0.143, 9.354], [7.875, 3.091, 4.544], [1.519, 1.507, 9.439], [9.719, 2.586, 10.031], [5.392, 3.166, 4.217], [5.385, 9.163, 6.745], [8.934, 5.695, 0.532], [1.875, 2.547, 3.193], [6.39, 5.062, 7.862], [2.275, 2.2, 4.644], [0.802, 4.608, 5.33], [5.846, 9.937, 9.877], [4.631, 9.859, 9.138], [1.661, 3.427, 7.826], [8.202, 0.059, 0.024], [7.87, 1.802, 3.72], [7.945, 7.72, 3.166], [5.556, 4.087, 9.866], [7.487, 5.742, 7.278], [2.374, 1.738, 2.21], [0.295, 7.506, 1.364], [8.086, 5.263, 9.482], [0.084, 1.422, 9.575], [8.15, 7.522, 5.786], [1.445, 9.265, 5.423]], "H": [[5.117, 2.798, 1.358], [7.196, 9.893, 5.912], [0.406, 4.575, 9.741], [7.876, 2.946, 5.634], [5.703, 2.262, 8.023], [4.637, 5.871, 7.08], [4.099, 1.661, 7.599], [1.039, 4.328, 7.87], [0.085, 4.92, 6.09], [9.053, 1.168, 7.489], [8.549, 4.282, 9.233], [8.427, 8.575, 2.7], [8.706, 2.688, 0.266], [9.948, 1.475, 3.984], [1.022, 2.662, 7.375], [6.717, 6.004, 5.338], [0.597, 0.854, 6.302], [0.94, 9.812, 2.926], [0.667, 7.511, 4.42], [8.697, 6.931, 3.229], [1.661, 7.249, 8.505], [0.964, 7.29, 6.108], [6.588, 7.655, 1.339], [4.091, 6.186, 2.257], [6.813, 3.526, 1.31], [1.959, 1.844, 1.229], [3.499, 7.426, 7.123], [1.357, 2.049, 5.213], [5.162, 2.3, 6.339], [3.268, 3.565, 0.85], [0.457, 7.074, 2.342], [5.42, 4.683, 6.08]]}}, "run_times": ["melt and quenches on learned NEPs in LAMMPS, and an anneal on PET-MAD-S 1.6, 6 runs (123 atoms): 4,365 to 5,507 s each on 4 vCPUs (AMD EPYC, Intel Xeon).", "r²SCAN+rVV10 relaxation in VASP, 6 runs (123 atoms): 331 to 696 s each on 16 vCPUs (AMD EPYC, Intel Xeon).", "r²SCAN response to a field in VASP, with no result, 3 runs: 62 to 4,517 s each on 16 vCPUs (AMD EPYC, Intel Xeon).", "r²SCAN+rVV10 elastic constants in VASP, 6 runs (123 atoms): 693 to 1,086 s each on 16 vCPUs (AMD EPYC, Intel Xeon).", "HSE06 levels in VASP, 4 runs (123 atoms): 85 to 561 s each on 16 vCPUs (AMD EPYC, Intel Xeon).", "r²SCAN optical spectrum in VASP, 4 runs (123 atoms): 287 to 436 s each on 16 vCPUs (AMD EPYC, Intel Xeon).", "r²SCAN response to a field in VASP (123 atoms): 2,960 s on 16 vCPUs (AMD EPYC).", "a step, with no result: 6,063 s on 16 vCPUs (AMD EPYC)."]}